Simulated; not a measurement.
{"formula": "FeCoSi", "space_group": "P-62m", "property": "orbital make-up of the electronic states", "method": {"name": "r²SCAN, with Löwdin's projections of the states", "program": "our DFT code", "known_error": "In our tests on 61 crystals, our DFT code and VASP agreed within 0.05 eV on a centre and 1 point on a share nine times in ten, but another choice of orbitals often changes a share by 10 to 60% of itself, and typically moves a centre by 0.1 eV, or by 0.3 for an early metal's d and 0.7 for a metal's p."}, "notes": ["Our DFT code projects the states on free atoms' orbitals, made orthogonal by Löwdin's method, and our own script averages over energy, so counts and shares are approximate.", "A shell's centre is the mean energy of the middle 80% of its filled states, over all its element's atoms, and its marks are the means around their 10% and 90% points. Its count includes its share of the bonds, so a formally empty shell has one too.", "Energies are from the Fermi level, and states are counted down to −12 eV, or −17 for Si 3p. A shell may have gaps between its marks, so its centre is a mean and needn't be a level. Weight in a distant band can pull a mark far out, and the centre too.", "Densities of states are of both spins, and are converged to about 5%, except beside narrow peaks and in dips. Those at the Fermi level are averaged over about 0.1 eV, so beside a steep edge they take in its tail.", "The rest of the states lies in shells that aren't named, such as most elements' outer s, or in no orbital, as between the atoms. Most metals' empty p shells aren't projected on, so their neighbours' counts and shares take in part of that weight.", "The remaining notes are on the crystal's structure and ground state.", "r²SCAN puts the magnetic metals Cr, Fe and Co too low in energy beside many of their compounds, so one that has been made can seem unstable, most of all where that element is among its competing phases.", "r²SCAN can give a metal moments that are too large, or that the real one lacks, and can choose the wrong order."], "values": {"filled_shells": {"Fe 3d": {"electrons_per_atom": 6.8, "centre_eV": -2.99, "lower_mark_eV": -5.1, "upper_mark_eV": -0.9}, "Co 3d": {"electrons_per_atom": 8.0, "centre_eV": -2.27, "lower_mark_eV": -4.6, "upper_mark_eV": -0.8}, "Si 3p": {"electrons_per_atom": 3.1, "centre_eV": -4.54, "lower_mark_eV": -7.1, "upper_mark_eV": -1.7}}, "states_at_the_fermi_level_per_eV_per_atom": 0.35, "mean_states_per_eV_per_atom_in_ranges_from_the_fermi_level": {"−1.5 to 0 eV": 0.92, "−0.3 to 0 eV": 0.5, "0 to 0.3 eV": 0.31, "0 to 1.5 eV": 0.64}, "shares_at_the_fermi_level_percent": {"Fe 3d": 48, "Co 3d": 36, "Si 3p": 10, "the rest": 6}, "states_at_the_fermi_level_per_eV_per_atom_of_its_element": {"Fe 3d": 0.49, "Co 3d": 0.37, "Si 3p": 0.11}}, "structure": {"cell": {"a": 5.916, "c": 3.375}, "sites": [["Fe", "3f", 0.4139, 0, 0], ["Co", "3g", 0.7457, 0, 0.5], ["Si", "1a", 0, 0, 0], ["Si", "2d", "1/3", "2/3", 0.5]], "relaxed_in": "r²SCAN", "starting_structure": "a calculated one from the Open Quantum Materials Database"}, "ground_state": {"method": "r²SCAN", "program": "our DFT code", "energy_above_hull_meV_per_atom": 109, "magnetic_order": "ferromagnetic"}, "notes_on_the_results": {"notes": ["Within 1.5 eV of the Fermi level the density of states, per eV and atom and averaged over about 0.1 eV, is highest (1.81) at −1.45 eV. It stays above half of that from −2.93 to −1.18 eV, which reaches beyond those 1.5 eV. Within 1.5 eV of the Fermi level it is lowest (0.28) at +0.20 eV."]}, "run_times": {"this_property": ["Our DFT code, r²SCAN single point with density of states (9 atoms, 539 k-points, 3,211-point k-mesh for the density of states, spin-polarised): 44 s on 16 vCPUs (AMD EPYC)."]}}